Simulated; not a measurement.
{"formula": "Sr2MgP2", "space_group": "Cmc2_1", "property": "lattice thermal conductivity", "of": {"temperature_K": 600}, "method": {"name": "the phonons' Boltzmann equation with three-phonon, four-phonon and isotope scattering, and wave-like tunnelling between branches, on forces from r²SCAN+rVV10", "program": "The DFT code, phono3py 4.13 and FourPhonon 1.3, with our own scripts for the force constants", "known_error": "In our test of r²SCAN near 300 K on 44 crystals that are bonded in three dimensions, it lay typically 13% above single crystals' measured values and 50% above polycrystals', and one in ten was off by a factor of 2."}, "notes": ["Sr and Mg are ordered here on sites with like surroundings, over which a real sample may mix them at random. The conductivity is the ordered model's. Scattering by disorder is left out, so the disordered alloy's may be several times lower, above all where it mixes unlike masses.", "The conductivity is a mean over directions, for the perfect lattice as it is at 0 K, whether or not that survives to this temperature.", "The force constants were fitted to the forces in 142 randomly displaced supercells, with Born charges found by perturbation theory with r²SCAN.", "The strongest bonds set the cubic forces' share, which says little of a loosely held atom.", "The carriers' medians are weighted by the heat that each mode carries, and that of the free path needn't be the product of the other two. These medians follow whichever modes still carry the heat, so more scattering can raise them.", "Branches are counted from the lowest at each wavevector.", "The phonons' mesh has 810 wavevectors, and a listed mode's share of the heat is that of all its equivalent wavevectors together. The modes nearest Γ also stand for the longer waves that the mesh misses, so their shares, and those of the lowest frequencies, depend on the mesh.", "Tunnelling between branches is in the conductivity, and is left out of the shares of the heat and of the medians.", "An element's sites are numbered in the order in which the structure lists them.", "Wavevectors q are in the reciprocal axes of the conventional cell. After ≡ comes the shortest equivalent one.", "The remaining notes are on the crystal's structure and ground state.", "The gap in r²SCAN+rVV10 is typically 20 to 30% too narrow, by our tests."], "structure": {"cell": {"a": 4.321, "b": 16.373, "c": 7.532}, "sites": [["Sr", "4a", 0, 0.0386, 0], ["Sr", "4a", 0, 0.2038, 0.3342], ["Mg", "4a", 0, 0.4052, 0.1474], ["P", "4a", 0, 0.1706, 0.7289], ["P", "4a", 0, 0.4415, 0.7992]], "relaxed_in": "r²SCAN+rVV10", "starting_structure": "a calculated one, made by putting other elements into a structure from the Materials Project or the Crystallography Open Database and relaxing it with the learned potential PET-OMat"}, "values": {"conductivity_W_per_m_K": 1.8, "conductivity_by_axis_W_per_m_K": {"a": 2.4, "b": 1.4, "c": 1.7}, "isotopically_pure_conductivity_W_per_m_K": 1.8, "conductivity_in_100_nm_grains_W_per_m_K": 1.4, "conductivity_by_axis_within_one_100_nm_grain_W_per_m_K": {"a": 1.9, "b": 1.0, "c": 1.3}, "frequency_below_which_heat_is_carried_in_100_nm_grains_cm-1": {"50%": 55, "90%": 197}, "percent_of_heat_by_the_lowest_three_branches_in_100_nm_grains": 72, "lattice_thermal_diffusivity_mm2_per_s": 1.2, "isochoric_heat_capacity_MJ_per_m3_K": 1.52, "heat_carriers": {"median_free_path_nm": 22, "median_speed_km_per_s": 2.7, "median_lifetime_ps": 7.9, "percent_of_heat_capacity_that_carries_half_the_heat": 0.71}, "frequency_below_which_heat_is_carried_cm-1": {"50%": 49, "90%": 136}, "percent_of_heat_by_frequency_cm-1": {"0 to 25": 14, "25 to 50": 36, "50 to 75": 26, "75 to 100": 8, "100 to 125": 5, "125 to 150": 1, "150 to 175": 0, "175 to 200": 3, "200 to 225": 2, "225 to 250": 1, "over 250": 4}, "percent_of_heat_by_branch": {"1": 25, "2": 24, "3": 30, "4": 2, "5": 2, "6": 1, "7 to 30": 16}, "modes_that_carry_the_most_heat": [{"branch": 3, "at": "q = (1/15, 0, 0)", "equivalent_wavevectors": 2, "frequency_cm-1": 29, "speed_km_per_s": 5.5, "lifetime_ps": 32, "percent_of_heat": 3.7}, {"branch": 3, "at": "q = (0, 0, 1/9)", "equivalent_wavevectors": 2, "frequency_cm-1": 23, "speed_km_per_s": 4.4, "lifetime_ps": 44, "percent_of_heat": 3.1}, {"branch": 3, "at": "q = (0, 1/3, 1/9)", "equivalent_wavevectors": 4, "frequency_cm-1": 42, "speed_km_per_s": 4.8, "lifetime_ps": 15, "percent_of_heat": 2.8}, {"branch": 3, "at": "q = (1/15, 0, 1/9)", "equivalent_wavevectors": 4, "frequency_cm-1": 39, "speed_km_per_s": 5.3, "lifetime_ps": 14, "percent_of_heat": 2.7}, {"branch": 3, "at": "q = (1/15, 1/3, 1/9)", "equivalent_wavevectors": 8, "frequency_cm-1": 51, "speed_km_per_s": 4.8, "lifetime_ps": 8.4, "percent_of_heat": 2.7}, {"branch": 1, "at": "q = (1/15, 0, 1/9)", "equivalent_wavevectors": 4, "frequency_cm-1": 21, "speed_km_per_s": 2.7, "lifetime_ps": 48, "percent_of_heat": 2.4}, {"branch": 2, "at": "q = (1/15, 1/3, 1/9)", "equivalent_wavevectors": 8, "frequency_cm-1": 31, "speed_km_per_s": 3.0, "lifetime_ps": 18, "percent_of_heat": 2.2}, {"branch": 3, "at": "q = (0, 1/3, 0)", "equivalent_wavevectors": 2, "frequency_cm-1": 33, "speed_km_per_s": 4.8, "lifetime_ps": 15, "percent_of_heat": 1.9}], "heat_capacity_weighted_anharmonic_linewidth_percent_of_frequency": 3.3, "cubic_forces_at_classical_thermal_displacements_percent_of_harmonic": 23, "four_phonon_percent_of_heat_carrying_phonons_scattering": 8, "tunnelling_percent_of_conductivity": 10}, "ground_state": {"method": "r²SCAN+rVV10", "program": "dft", "energy_above_hull_meV_per_atom": 0, "magnetic_order": "none"}, "notes_on_the_results": {"notes": ["The conductivity would be 8% higher without four-phonon scattering, and unchanged in the relaxation-time approximation.", "Our own correction for the longest sound waves, which phono3py's mesh samples poorly, gives 12% of the conductivity.", "The grains' walls are taken to scatter every phonon. The conductivity in grains includes 0.18 W/(m K) of tunnelling, which was calculated again with the walls' scattering added to the modes' widths. The values by axis within one grain include tunnelling.", "Tunnelling isn't calculated again for the mean values without four-phonon scattering and with one isotope of each element, but is held at 0.18 W/(m K).", "By the fitted force constants, the lowest optical mode at Γ is 87 cm⁻¹, moving the atoms mostly along a, with 96% of its kinetic energy on Sr (95% on Sr2); and the lowest mode of the waves that double the cell, at q = (1, 0, 1/2) ≡ (0, 1, 1/2), is 49 cm⁻¹, with 76% of its kinetic energy on Sr (50% on Sr2 and 26% on Sr1) and 17% on P (13% on P1). A mode can be low because its atoms are heavy, so these shares needn't show which atom is held most loosely.", "A separate calculation of its harmonic spectrum, by frozen waves, found no imaginary mode at its own wavevectors."]}, "run_times": {"this_property": ["Drawing of randomly displaced supercells: 2 s on 4 vCPUs (AMD EPYC).", "r²SCAN+rVV10 single point, 142 runs: from 6 s (30 atoms, 2×2×2 k-mesh) to 22 s (50 atoms, 18 k-points) on 16 vCPUs (AMD EPYC), summing to 26 min.", "r²SCAN+rVV10 single point, 4 runs (40 atoms, 4 k-points): 21 to 22 s each on 4 vCPUs (AMD EPYC), summing to 85 s.", "r²SCAN DFPT permittivity and Born charges with their ground state (10 atoms, 60 k-points, 300-point k-mesh for the density and further k-points of its own for the field's response): 60 s on 16 vCPUs (AMD EPYC).", "phono3py and FourPhonon, phonon Boltzmann transport with three-phonon scattering and randomly sampled four-phonon processes, after a fit of force constants to given forces (10 atoms, 810 three-phonon q-points): 2.7 min on 16 vCPUs (AMD EPYC).", "Together these used 7.9 vCPU-hours."]}}